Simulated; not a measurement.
{"formula": "Sr2SnO4", "space_group": "I4/mmm", "property": "point defect", "of": {"defect": "La on Sr's site"}, "method": {"name": "r²SCAN supercell at one k-point, searched from several starting structures in PBEsol, corrected for its size, and set against HSE06's band edges", "program": "VASP 6.6.1, with our DFT code for the band edges and the permittivity, and pydefect 0.10.1 for the correction", "known_error": "Twenty donors' levels were 0.15 eV from measured ones on average, but the seven deeper than 0.1 eV were 0.4 off and the worst 1.4; formation energies were 0.5 eV off for Schottky and Frenkel pairs, nearly all in halides, and a like calculation of neutral oxygen vacancies was 0.8 eV off."}, "notes": ["Charges from +1 to −1 were calculated, in a supercell of 63 atoms whose images lie 10.7 Å apart. There, at one mean-value k-point, away from Γ, VASP relaxed nine defect structures with PBEsol, and then, with r²SCAN, the best at each charge that the defect held. A relaxation stops, often at its first step in the second functional, once it is predicted to gain under 4 meV more in the first or 8 meV in the second, and that gain is counted. One that runs out of steps may have up to 50 meV left. The size correction (after Kumagai and Oba) uses a static permittivity of 12 to 28 by axis.", "Only the nearest neighbours are listed, so longer bonds may be left out.", "The remaining notes are on the crystal's structure and ground state.", "The gap in r²SCAN is typically 20 to 30% too narrow, by our tests."], "caution": "Some of these results are doubtful; see the notes after them.", "structure": {"cell": {"a": 4.057, "c": 12.622}, "sites": [["Sr", "4e", 0, 0, 0.3537], ["Sn", "2a", 0, 0, 0], ["O", "4c", 0, 0.5, 0], ["O", "4e", 0, 0, 0.1633]], "relaxed_in": "r²SCAN", "starting_structure": "a calculated one from the Materials Project"}, "values": {"stable_charges": null, "transition_levels": null, "formation_energy_with_fermi_level_at_valence_band_top_eV": null, "formation_energy_with_fermi_level_in_mid_gap_eV": null}, "ground_state": {"method": "r²SCAN", "program": "our DFT code", "energy_above_hull_meV_per_atom": 6, "magnetic_order": "none"}, "notes_on_the_results": {"notes": ["The band edges are HSE06's, by our DFT code, 4.5 eV apart. Aligned by the mean electrostatic potential, HSE06's valence-band top lies 0.77 eV below r²SCAN's, and its conduction-band bottom 0.14 eV above r²SCAN's, whose gap is 3.60 eV with the supercell's settings. These values leave out spin–orbit coupling, which hardly changes the ground state's gap. Unless it is said below, a deep level stays put while those edges move, so its depth changes by that edge's shift.", "The defect's levels aren't settled, since at a charge of −1 the whole cell rearranged. Started from the same rearrangement, the perfect supercell gains nothing that matters in PBEsol, so the rearrangement is the defect's own, and reaches too far for this cell.", "The study goes on without counting those runs of the defect, so none of the numbers below is settled. As the Fermi level rises through the gap, the defect's charge goes from +1 to 0. (+1/0) is shallow: no deeper state of its electron was found, and a hydrogen-like model with a calculated band mass of 0.37 free-electron masses binds it by roughly 0.012 eV.", "At a charge of +1, it has 9 O at 2.29 to 2.87 Å, where Sr had 9 O at 2.40 to 2.88 Å.", "Formation energy, not settled: −0.49 eV with the Fermi level in mid-gap (−2.74 eV at the valence-band top and 1.76 eV at the conduction-band bottom), under the conditions of growth that favour the defect most, with chemical potentials, counted from the elements at 0 K, of −4.39 eV for La and −2.80 eV for Sr, in equilibrium with elemental Sn, solid Sr₃Sn₂O₇ from the Materials Project and solid La₂O₃ from the Materials Project. Where the energy is below zero, the defect would form until it had moved the Fermi level.", "At a charge of −1 at least one starting structure didn't settle, or rearranged the whole cell, and is left out. Where La has a partly filled d or f shell, its levels are less sure, since r²SCAN misplaces such a shell. At a charge of −1 the extra electrons spread widely from each of the search's usual starting structures that settled in PBEsol, whose conduction band lies too low. So four distorted starting structures were relaxed again at a k-point where that band lies 0.54 eV higher. The lowest structure that kept those electrons localised is the best at that charge back at the usual k-point, but its distortion reaches too far for this cell. A DX centre isn't ruled out.", "These further numbers aren't settled. Another state at a charge of −1 isn't counted, since the whole cell rearranged. If it is counted, then by r²SCAN's own states, at +1 and −1, (+1/−1) lies 0.03 eV below the conduction-band bottom.", "The remaining notes are on the crystal's structure and ground state.", "The crystal lies 6 meV per atom above another structure of this formula, one from the Materials Project in space group P4_2/ncm."]}, "run_times": {"this_property": ["Our DFT code, r²SCAN single point (7 atoms, 100 k-points): 3 s on 4 vCPUs (AMD EPYC).", "Our DFT code, HSE06 single point with band energies (7 atoms, 75 k-points, bands at 2 k-points): 16 s on 16 vCPUs (AMD EPYC).", "Our DFT code, r²SCAN single point with band energies (7 atoms, 243 k-points, bands at 4 k-points): 4 s on 4 vCPUs (AMD EPYC).", "Our DFT code, r²SCAN DFPT Γ-point phonons, permittivity and Born charges with their ground state (7 atoms, 100 k-points, further k-points of its own for the field's response): 16 s on 4 vCPUs (AMD EPYC).", "pydefect, finite-size charge corrections, 11 runs: 2 to 3 s each on 4 vCPUs, summing to 27 s.", "Its runs, timed or not, include those on the perfect crystal, and any on an element, but not those behind its hull of competing phases."]}}